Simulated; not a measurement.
{"reaction": "AsH2I → AsH2 + I", "what": "Loss of I from iodoarsine as a radical, in the gas", "about": "Each species is calculated as one uncharged molecule in vacuum, in its lowest form found, whatever its form in a real solid, liquid or vapour. Molecules are chosen to fill series, and some have never been made.", "series": ["Loss of I from MH2I as a radical, in the gas", "Loss of X from AsH2X as a radical, in the gas", "Loss of I from AsIZ2 as a radical, in the gas"], "method": {"program": "The DFT code, in Gaussian basis sets, with all electrons and scalar relativity (X2C).", "structures": "Shapes, conformers and spins were searched with the learned potential OrbMol-v2. The lowest few of each spin were then relaxed in PBE0-D3(BJ), which also gave the harmonic vibrations. That used x2c-TZVPPall on C and H, and the energies' basis on other atoms.", "energies": "Single points on those structures, each with a search for lower electronic states, in x2c-TZVPPall (quadruple zeta from K on) with added diffuse functions, and with no counterpoise correction. Open shells are unrestricted, and so is a singlet where that lowers it. Each species has the spin that is lowest in ωB97M-V, which is the main method. ωB97M(2) is a double hybrid.", "CCSD(T)": "On restricted Hartree–Fock orbitals, in x2c-TZVPPall, plus MP2's change on going to x2c-QZVPPall with added diffuse functions. Hf to Hg instead have cc-pwCVTZ-PP and cc-pwCVQZ-PP, with core potentials. The valence is correlated, with any shells just under it, and the rest is frozen. It isn't extrapolated to a complete basis.", "thermal_terms": "An ideal gas at 1 bar, of rigid rotors with PBE0-D3(BJ)'s unscaled harmonic vibrations. The entropy of modes under about 100 cm⁻¹ is damped by Grimme's formula. Only one conformer counts, so entropies and free energies of floppy molecules are rough. All the methods share these terms, and the spin–orbit shift.", "charges_and_bond_orders": "Intrinsic charges and spin populations come from the DFT code's own form of intrinsic atomic orbitals, and bond orders are Wiberg–Mayer indices in similar orbitals.", "spin_orbit_coupling": "Its shift is that of self-consistent two-component PBE0, in a triple-zeta basis with spin–orbit core potentials on heavy atoms. A light degenerate radical has its first-order lowering instead, and a free F, Cl or Br atom has its hydride's shift plus that lowering (an atom's from the DFT code's built-in PBE atom)."}, "check_against_measurements": "On 36 measured main-group bond enthalpies (nearly all to H, halogens or alkyls, and none of them to Ga or In), ωB97M-V is off by a mean of 10 kJ/mol (3.1%), and passes the marks that were set beforehand. Its changes between like molecules are 18% off, and 40 of the 40 clear ones have the right sign. The other methods' mean errors are PBE0-D3(BJ) 4.7% on 39, r²SCAN-D4 5.4% on 39, ωB97M(2) 3.3%, CCSD(T) 3.3% on 38. Cases that the two ωB97M functionals were probably fitted to don't count for those.", "check_of_the_search": "Of 139 random reactions that were searched again, with 2.5 times the effort and other random starts, 0 of 263 species and 2 of 32 saddles came out over 4 kJ/mol lower. The largest fall in a barrier was 41 kJ/mol (13%). The reaction enthalpies moved by a mean of 0.1 kJ/mol (0.04%). That leaves out 1 whose repeat hadn't ended.", "products_less_reactants": {"enthalpy_at_298_K_kJ_per_mol": {"ωB97M-V": 187.9, "PBE0-D3(BJ)": 204.9, "r²SCAN-D4": 197.9, "ωB97M(2)": 201.6, "CCSD(T)": 196.0}, "agreement": "The 5 values agree on its sign. They span 17 kJ/mol, or 9% of ωB97M-V's.", "its_parts_kJ_per_mol": {"ωB97M-V electronic energy": 223.9, "spin–orbit shift": -30.7, "PBE0-D3(BJ) zero-point energy": -9.6, "heating to 298 K": 4.3}, "PBE0-D3(BJ)_entropy_at_298_K_J_per_mol_K": 118, "ωB97M-V_Gibbs_energy_at_1_bar_kJ_per_mol": {"298 K": 153, "500 K": 129, "700 K": 105}, "D3(BJ)_dispersion's_part_of_PBE0's_value_kJ_per_mol": 5.8}, "the_broken_bond_in_PBE0-D3(BJ)": {"ligand": "I", "distances_Å": {"As–I": 2.555}, "bond_order": 0.99, "relaxed_force_constant_N_per_m": 166, "ligand's_intrinsic_charge_e": -0.15, "ligand's_Bader_charge_e": -0.25, "electronic_energy_to_part_the_unrelaxed_fragments_kJ_per_mol": 240, "their_relaxation_afterwards_kJ_per_mol": {"the rest": 0, "the ligand": 0}}, "ceilings_on_the_rate": {"method": "A rough ceiling, as no path was searched: the equilibrium constant, times the rate at which the two products would rejoin if every collision of hard spheres 5 Å across did so, and at most kT/h. A barrier to rejoining, a change of spin or the need to line up makes the real rate lower, perhaps by powers of ten. It's the forward rate alone, in the high-pressure limit, so a small molecule at a reactor's pressure can be far slower, and a surface far faster. The rates aren't checked against measurements, and an error of 10 kJ/mol changes one 8-fold at 300 °C. The methods share their entropies, whose error can be tenfold too, and isn't in the spread.", "200 °C": {"log10_of_the_rate_per_s": {"ωB97M-V": -4.8, "PBE0-D3(BJ)": -6.7, "r²SCAN-D4": -5.9, "ωB97M(2)": -6.4, "CCSD(T)": -5.7}, "spread_across_methods_in_powers_of_ten": 1.9, "in_ωB97M-V": {"set_by": "the products' parting", "ΔH_kJ_per_mol": 188, "log10_of_the_prefactor_of_exp(−ΔH/RT)_per_s": 16.0}}, "300 °C": {"log10_of_the_rate_per_s": {"ωB97M-V": -1.3, "PBE0-D3(BJ)": -2.8, "r²SCAN-D4": -2.2, "ωB97M(2)": -2.5, "CCSD(T)": -2.0}, "spread_across_methods_in_powers_of_ten": 1.5, "in_ωB97M-V": {"set_by": "the products' parting", "ΔH_kJ_per_mol": 188, "log10_of_the_prefactor_of_exp(−ΔH/RT)_per_s": 15.9}}, "400 °C": {"log10_of_the_rate_per_s": {"ωB97M-V": 1.3, "PBE0-D3(BJ)": -0.1, "r²SCAN-D4": 0.5, "ωB97M(2)": 0.2, "CCSD(T)": 0.6}, "spread_across_methods_in_powers_of_ten": 1.3, "in_ωB97M-V": {"set_by": "the products' parting", "ΔH_kJ_per_mol": 188, "log10_of_the_prefactor_of_exp(−ΔH/RT)_per_s": 15.9}}}, "species": [{"species": "AsH2I", "name": "iodoarsine", "formula": "H2AsI", "spin": "singlet", "starts_relaxed": {"by the learned potential": 16, "by DFT, until clearly higher": 3}, "in_PBE0-D3(BJ)": {"bonds_to_the_centre": [{"ligand": "H", "count": 2, "distances_Å": {"As–H": 1.521}, "bond_order": 0.98, "relaxed_force_constant_N_per_m": 280, "ligand's_intrinsic_charge_e": 0.0}, {"ligand": "I", "count": 1, "distances_Å": {"As–I": 2.555}, "bond_order": 0.99, "relaxed_force_constant_N_per_m": 166, "ligand's_intrinsic_charge_e": -0.15}], "angles_degrees": {"H–As–H": [91], "H–As–I": [94]}, "centre's_charge_e": {"intrinsic": 0.16, "Bader": 0.76}, "dipole_moment_D": 1.62, "highest_filled_level_eV": -7.25, "orbital_gap_eV": 5.21, "zero_point_energy_kJ_per_mol": 41.7, "entropy_at_298_K_J_per_mol_K": 289, "strongest_harmonic_infrared_bands_[cm⁻¹,km/mol]": [[244, 8], [682, 22], [994, 12], [2185, 65], [2198, 65]], "atoms_Å": "As 0.000 0.000 0.000; H 1.325 -0.690 -0.287; H 0.721 1.288 0.367; I -0.139 -0.840 2.409"}}, {"species": "AsH2", "name": "arsenic dihydride", "formula": "H2As", "spin": "doublet", "⟨S²⟩_in_ωB97M-V": 0.753, "starts_relaxed": {"by the learned potential": 8, "by DFT, until clearly higher": 3}, "in_PBE0-D3(BJ)": {"bonds_to_the_centre": [{"ligand": "H", "count": 2, "distances_Å": {"As–H": 1.523}, "bond_order": 1.0, "relaxed_force_constant_N_per_m": 280, "ligand's_intrinsic_charge_e": -0.01}], "angles_degrees": {"H–As–H": [91]}, "centre's_charge_e": {"intrinsic": 0.02, "Bader": 0.55}, "centre's_intrinsic_spin_population": 1.05, "dipole_moment_D": 0.19, "highest_filled_level_eV": -6.86, "orbital_gap_eV": 3.76, "zero_point_energy_kJ_per_mol": 32.2, "entropy_at_298_K_J_per_mol_K": 225, "strongest_harmonic_infrared_bands_[cm⁻¹,km/mol]": [[1001, 18], [2181, 99], [2194, 110]], "atoms_Å": "As 0.000 0.000 0.000; H -0.343 -0.314 1.450; H 1.233 -0.890 0.081"}}, {"species": "I", "name": "iodine atom", "formula": "I", "smiles": "[I]", "spin": "doublet", "⟨S²⟩_in_ωB97M-V": 0.753}], "run_times": ["search over shapes, conformers and spins, with the learned potential OrbMol-v2, 2 runs (3 to 4 atoms): 10 to 24 s each on 4 vCPUs (AMD EPYC).", "PBE0-D3(BJ) relaxations and vibrations, in the DFT code, 3 runs (1 to 4 atoms): 6 to 137 s each on 4 vCPUs (AMD EPYC).", "single points in four functionals, with PBE0's charges and bond orders, in the DFT code, 3 runs (1 to 4 atoms): 7 to 53 s each on 4 vCPUs (AMD EPYC).", "PBE0 single points without and with spin–orbit coupling, in the DFT code, 3 runs (1 to 4 atoms): 4 to 13 s each on 4 vCPUs (AMD EPYC).", "CCSD(T) in a triple-zeta basis, and MP2 in a quadruple-zeta one, in the DFT code (4 atoms): 17 s on 8 vCPUs (AMD EPYC).", "CCSD(T) in a triple-zeta basis, and MP2 in a quadruple-zeta one, in the DFT code, 2 runs (1 to 3 atoms): 5 s each on 4 vCPUs (AMD EPYC).", "PBE0-D3(BJ) single points of the two unrelaxed fragments, in the DFT code (3 atoms): 8 s on 4 vCPUs (AMD EPYC)."]}